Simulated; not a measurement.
{"formula": "LaV0.875Y0.125O3", "space_group": "P2_1/c", "property": "random alloy", "of": {"alloy": "LaV1-xYxO3", "x": 0.125}, "method": {"name": "r²SCAN+U (U = 1 eV on V) on a special quasirandom cell of 80 atoms, at 0 K and without the entropy of mixing; the gap is HSE06's without spin–orbit coupling, from that cell's highest filled level to its lowest empty one", "program": "The DFT code, and icet 4.0 for the arrangement", "known_error": "In our tests on seven magnetic oxides of Ti or V, HSE06's gap was 0.9 to 2.2 eV wider than the measured one."}, "notes": ["The gap is that of one small arrangement, whose outermost levels may lie on a few atoms, so it can differ in a larger cell.", "In our tests two codes' mixing energies differed by up to 1.3 meV per atom, which here would be 0.06 eV in the interaction parameter.", "r²SCAN+U can choose the wrong magnetic order for an end member, or give one to a crystal that really has none.", "The cell holds only 2 Y atoms, so it is a rough stand-in for a random alloy.", "The distances are means over each shared site's 6 nearest atoms.", "Y could take 2 kinds of site, and which it prefers wasn't sought."], "structure": {"cell": {"a": 5.604, "b": 5.649, "c": 9.719, "beta": 125.15}, "sites": [["La", "4e", 0.2421, 0.0397, 0.7501], [{"V": 0.875, "Y": 0.125}, "2a", 0, 0, 0], [{"V": 0.875, "Y": 0.125}, "2d", 0.5, 0, 0.5], ["O", "4e", 0.1629, 0.2123, 0.4567], ["O", "4e", 0.246, 0.7104, 0.4547], ["O", "4e", 0.3344, 0.0201, 0.2522]], "relaxed_in": "r²SCAN+U", "starting_structure": "one between the relaxed LaVO3 and LaYO3, both begun in the structure of LaVO3, which is a measured one from the Crystallography Open Database"}, "values": {"band_gap_eV": 2.42, "mixing_energy_meV_per_atom": 21.8, "interaction_parameter_eV_per_shared_site": 0.998, "formation_energy_eV_per_atom": -3.317, "net_spin_moment_μB_per_atom": null, "mean_sizes_of_spin_moments_in_atomic_spheres_μB": {"V": 1.48}, "density_g_per_cm3": 6.4, "volume_Å3_per_atom": 12.58, "volume_above_vegards_law_percent": 0.6, "mean_nearest_neighbour_distances_Å": {"V–O": 2.03, "Y–O": 2.19}}, "ground_state": {"method": "r²SCAN+U", "program": "dft", "energy_above_hull_meV_per_atom": 22}, "notes_on_the_results": {"notes": ["LaYO3 keeps this space group, but differs much from LaVO3 in its atoms' places or its cell's shape, and the mixing energy and Vegard's law are taken from that form.", "The cell's spins were started in the antiferromagnetic order that was found for LaVO3, with its ions' orbitals filled as in the end members. No other start was tried, so a lower state may exist, and a real alloy's spins may be disordered. The mixing energy is taken from each end member's own lowest state, which for LaYO3 has no moments.", "The cell's net moment of 0.05 μB per atom doesn't count as a value, since it depends on how this one arrangement shares the atoms between the two directions of spin.", "The structure is the supercell's average, in LaVO3's symmetry, and the atoms lie up to 0.31 Å from its sites. A learned potential took the relaxation's first steps, and DFT finished it.", "The formation energy is relative to double hcp La, V's fitted energy, hcp Y (ferromagnetic in r²SCAN, unlike the real metal; the moments lower that metal by about 40 meV per Y atom) and O₂'s fitted energy."]}, "run_times": {"this_property": ["r²SCAN+U single point, 10 runs (20 atoms): from 9 s (36 k-points, light settings) to 75 s (36 k-points, spin-polarised) on 4 vCPUs, summing to 5.2 min.", "r²SCAN+U single point, 18 runs (spin-polarised): from 11 s (20 atoms, 36 k-points, light settings) to 15 min (80 atoms, 48 k-points) on 16 vCPUs, summing to 21 min.", "r²SCAN+U search for the lowest filling of the orbitals, 3 runs (20 atoms, spin-polarised, light settings): from 95 s (12 k-points) to 5.2 min (18 k-points) on 4 vCPUs, summing to 8.9 min.", "r²SCAN+U relaxation, 4 runs (20 atoms, 36 k-points, spin-polarised): from 51 s (5 steps) to 4.1 min (14 steps) on 4 vCPUs (Intel Xeon), summing to 7.8 min.", "r²SCAN+U relaxation, 2 runs (20 atoms, 150 k-points, spin-polarised, 2 steps): 4 to 8 s each on one H100 GPU.", "r²SCAN+U relaxation (80 atoms, 12 k-points, spin-polarised, 7 steps): 7.7 min on 16 vCPUs (AMD EPYC).", "r²SCAN+U single point with band energies, 3 runs (spin-polarised): from 49 s (20 atoms, 150 k-points, bands at 144 k-points) to 20 min (80 atoms, 48 k-points, bands at 80 k-points) on 16 vCPUs, summing to 37 min.", "r²SCAN+U single point with band energies, 2 runs (20 atoms, 150 k-points, spin-polarised): 47 s (bands at 30 k-points) and 94 s (bands at 52 k-points) on 4 vCPUs.", "The learned potential PET-MAD, first guess at the structure, which DFT may not use (20 atoms): 13 s on 4 vCPUs (AMD EPYC).", "r²SCAN single point, 3 runs (20 atoms): from 21 s (36 k-points, spin-polarised) to 25 s (144 k-points) on 4 vCPUs (AMD EPYC), summing to 70 s.", "r²SCAN relaxation, 2 runs (20 atoms, 6 steps): 9 s (24 k-points) and 14 s (36 k-points) on 16 vCPUs (AMD EPYC).", "r²SCAN single point with band energies, 3 runs (20 atoms, 144 k-points): from 10 s (bands at 15 k-points) to 19 s (bands at 36 k-points) on 16 vCPUs, summing to 43 s.", "The learned potential PET-OMat, relaxations of the shaken end members, with the choice of their supercell (80 atoms): 38 s on 4 vCPUs (Intel Xeon).", "icet and the learned potential PET-OMat, search for a special quasirandom structure, and its relaxation to start DFT from (80 atoms): 31 s on 4 vCPUs (Intel Xeon).", "r²SCAN+U relaxation, unconverged, 3 runs (80 atoms, 12 k-points, spin-polarised, 6 steps): 11 to 14 min each on 16 vCPUs (AMD EPYC), summing to 36 min.", "HSE06 single point (80 atoms, 8 k-points, spin-polarised): 13 min on 32 vCPUs (AMD EPYC).", "Together these used 36 vCPU-hours and 13 s of an H100.", "Its runs, timed or not, include those on its pure end members."]}}